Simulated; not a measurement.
{"formula": "GeS2", "space_group": "P4_2/nmc", "property": "self-trapping of a carrier as a small polaron", "of": {"carrier": "electron"}, "method": {"name": "r²SCAN+rVV10 supercell at one k-point, searched from several distortions in PBEsol, with the carrier's self-interaction avoided by taking its energy from an orbital of the distorted, neutral cell and its forces from a run with a twentieth of it, and corrected for the cell's size", "program": "VASP 6.6.1, with our DFT code for the permittivities, and pydefect 0.10.1 for the correction", "known_error": "In 34 cases in oxides and halides, of which only three were free holes, it agreed with measurement on whether a carrier traps itself."}, "notes": ["A starting distortion around a single atom was calculated for Ge, and for no other element.", "The remaining notes are on the crystal's structure and ground state.", "A real form can lie above another if it is made at high pressure or temperature. DFT can also misrank two forms, as r²SCAN puts rutile above anatase, and hcp Co above bcc.", "The gap in r²SCAN+rVV10 is typically 20 to 30% too narrow, by our tests."], "caution": "The crystal's structure or ground state is in some doubt; see the notes after the results.", "values": {"trapping_energy_eV": 0.0}, "structure": {"origin_choice": 2, "cell": {"a": 3.476, "c": 11.006}, "sites": [["Ge", "2a", 0.75, 0.25, 0.75], ["S", "4d", 0.25, 0.25, 0.1221]], "relaxed_in": "r²SCAN+rVV10", "starting_structure": "a calculated one from the Materials Project"}, "ground_state": {"method": "r²SCAN+rVV10", "program": "our DFT code", "energy_above_hull_meV_per_atom": 26, "magnetic_order": "none"}, "notes_on_the_results": {"notes": ["The supercell has 48 atoms, and its images lie 9.8 Å apart. In that cell, at one mean-value k-point, away from Γ, VASP relaxed two starting distortions with PBEsol, and then with r²SCAN+rVV10 the two lowest that stayed localised. In r²SCAN+rVV10, at that k-point, the undistorted cell's lowest empty orbital is 52% on S and 48% on Ge, counting only what lies within spheres about the atoms, which would miss much of it if it is s-like.", "No self-trapped electron was found. Held on and around one Ge (one with 4 S neighbours), it costs 0.21 eV more than a free electron at the conduction-band bottom, and is on the verge of spreading out. So the trapping energy is given as 0. A large polaron, wider than the cell, isn't ruled out.", "The remaining notes are on the crystal's structure and ground state.", "The crystal lies 26 meV per atom above another structure of this formula, a measured one (COD 1528803) in space group I-42d, whose strongest bonds, judged by their lengths, form a three-dimensional network."]}, "run_times": {"this_property": ["Our DFT code, r²SCAN single point, 2 runs (6 atoms): 6 s (64 k-points) and 7 s (288 k-points) on 4 vCPUs (AMD EPYC).", "Our DFT code, r²SCAN single point with band energies, 2 runs (6 atoms, 64 k-points): 7 s (bands at 21 k-points) and 8 s (bands at 67 k-points) on 4 vCPUs (AMD EPYC).", "Our DFT code, r²SCAN DFPT Γ-point phonons, permittivity and Born charges with their ground state (6 atoms, 128 k-points, 432-point k-mesh for the density and further k-points of its own for the field's response): 29 s on 16 vCPUs (AMD EPYC).", "pydefect, finite-size charge corrections, 4 runs: 3 to 5 s each on 4 vCPUs (AMD EPYC), summing to 16 s."]}}